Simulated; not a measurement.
{"material": "amorphous SiO₂/largely crystalline HfO₂ with an oxide layer of 50% Be and 50% Zr", "family": "dipole layers between amorphous silica and largely crystalline hafnia", "design": {"dopant": "Zr", "codopant": "Be", "share": 50}, "added_cations_1e14_per_cm2": {"Be": 3.63, "Zr": 3.63}, "method": "Learned potentials made this structure. NEP89 quenched the two films, and PET-MAD relaxed them, and then, with every mass set to 25 u, melted the middle of the stack at 5000 K, held it at 3200 K for 4.5 ps, cooled it to 1400 K in 9 ps and then to 100 K, and relaxed it. r²SCAN at 500 eV (PAW, Γ point, dipole correction) then relaxed it for up to 12 steps, towards 0.12 eV/Å. Atoms tagged 0 stayed where the potentials put them, and those tagged 2 moved as one body. The undoped stacks' and crystalline oxides' values were calculated beforehand in the DFT code, with the same PAW files. A threshold shift is the vacuum step of a blank, which is the same stack with a layer of HfO₂, less this stack's.", "check_against_measurements": "This method missed its check: for six elements, differences between mean shifts were 0.32 V off, where 0.25 was allowed and predicting no change gives 0.44. That supports a large change's direction, and not its size. The other quantities are unchecked. No measured shift was compared for Be. No measured shift was compared for Zr.", "limits": "There is no silicon channel, gate metal or fixed charge, and the layer was put at the interface by hand. The potentials have no explicit long-range electrostatics. PET-MAD's energies favour large dipoles more than r²SCAN's do, so it probably exaggerates differences between layers. The slab's free faces can set its gap. The melt's height is fixed by an assumed volume for each oxide, which the added thickness mostly repeats.", "note": "This is one small glass. Its step scatters from glass to glass by 0.6 to 1.2 V, depending on the layer, so only the mean of many is a prediction. A state's shares are as the DFT code divides it among the atoms, and another division would give other shares.", "zero_of_the_shifts": "The blank only adds HfO₂ to HfO₂, which should shift nothing, yet its vacuum step lies 0.26 ± 0.05 V from that of the stack with no layer, for an unknown cause. So the zero of these shifts is unsure by about that much, and those from the blank were mostly more negative than the measured ones.", "threshold_shift_of_all_cells_V": {"mean": 0.034, "standard_error": 0.067, "cells": 128, "mean_from_the_stack_with_no_layer": 0.299}, "r2SCAN": {"vacuum_step_hafnia_less_silica_eV": -0.449, "slab_gap_eV": 3.662, "highest_filled_state_shares": {"O": 0.95, "Si": 0.0, "Hf": 0.05, "Zr": 0.0, "Be": 0.0}, "lowest_empty_state_shares": {"O": 0.28, "Si": 0.02, "Hf": 0.03, "Zr": 0.67, "Be": 0.01}, "threshold_shift_V": -0.817, "largest_force_left_eV_per_angstrom": 0.117, "dopants": {"Be": {"effective_coordination_number": 3.25, "oxygen_bond_angstrom": 1.609, "share_of_its_oxygens_on_Si": 0.57, "share_of_its_oxygens_on_Hf": 0.57}, "Zr": {"effective_coordination_number": 6.04, "oxygen_bond_angstrom": 2.133, "share_of_its_oxygens_on_Si": 0.46, "share_of_its_oxygens_on_Hf": 0.65}}, "Si_O_Si_bridges": 38, "oxygens_on_one_Si": 20, "O_O_bonds": 0}, "structure_from_the_learned_potentials": {"cell_angstrom": [10.5, 10.5, 28.0], "elements": "O O Si O O O O O O Si Si O Si Si Si O O O Si O O O Si O O O Si Si O O Si O O O Si O Si O O Si O O O O O Si O Si O Si Si O O Si Si Si O O O O O Si O O O O Si Si O O O O Hf O O Hf Hf O O Hf O O O Hf O O O O O O O O O Hf O O O Hf Hf O O Hf O Hf O O Hf O Hf O Hf O O O Hf O Hf Hf O O O O O Hf Hf O Hf Hf Hf Hf O O O O O O Hf O O O O Hf O O O O O O Zr Be O O O Be Zr O Zr Be O O Be O Zr O", "tags": "01111011100000101111101111100001011011100010001001100011011011101101010121122121111122211211222211222111122221212111122222112112111111221122222211111111111111111111", "positions_angstrom": [[4.499, 5.243, 7.885], [1.91, 2.779, 9.684], [6.764, 4.729, 11.263], [10.028, 10.328, 9.743], [1.761, 3.638, 12.188], [5.368, 9.921, 7.715], [5.742, 7.475, 18.971], [1.032, 8.188, 10.19], [8.441, 4.213, 15.211], [0.792, 3.009, 8.536], [7.914, 2.068, 6.261], [8.447, 5.785, 8.394], [2.76, 0.124, 5.521], [0.438, 2.083, 5.751], [7.805, 6.76, 9.523], [2.792, 8.955, 5.107], [4.65, 6.666, 13.562], [7.823, 5.885, 10.904], [8.254, 5.197, 13.99], [0.472, 2.532, 17.479], [0.678, 8.452, 14.147], [0.823, 3.657, 5.366], [4.89, 8.236, 13.282], [5.928, 0.912, 9.744], [9.696, 9.0, 12.029], [8.234, 1.151, 11.029], [2.216, 3.572, 13.749], [3.788, 9.513, 7.908], [1.086, 4.467, 7.817], [6.609, 2.054, 5.256], [2.963, 7.455, 5.938], [3.526, 6.849, 9.829], [4.731, 3.863, 5.631], [6.997, 3.3, 10.523], [4.83, 6.076, 9.351], [4.02, 1.155, 5.102], [1.729, 2.319, 11.248], [3.822, 3.868, 13.663], [8.799, 8.015, 9.754], [8.201, 5.135, 6.938], [9.337, 1.757, 5.508], [6.716, 5.608, 6.369], [0.289, 1.61, 11.509], [8.079, 3.522, 6.965], [2.84, 0.066, 7.14], [6.01, 0.874, 8.131], [6.222, 6.998, 9.124], [5.057, 2.26, 5.789], [9.622, 5.495, 6.167], [9.708, 1.297, 10.346], [6.764, 1.767, 10.905], [3.342, 8.028, 7.415], [1.396, 0.926, 5.061], [5.08, 5.308, 6.356], [3.777, 0.586, 15.772], [7.276, 7.886, 14.991], [7.493, 1.018, 7.452], [4.155, 1.34, 14.411], [7.194, 7.633, 16.577], [1.676, 6.366, 5.955], [5.306, 5.136, 10.65], [10.079, 8.826, 10.421], [9.876, 2.576, 9.319], [4.261, 6.503, 5.558], [3.499, 9.509, 9.568], [0.432, 7.538, 16.845], [0.707, 5.04, 6.305], [9.895, 9.271, 13.601], [0.707, 1.94, 7.333], [2.863, 1.214, 11.568], [5.08, 1.998, 7.402], [5.633, 1.528, 12.042], [9.11, 4.724, 21.4], [5.73, 10.188, 19.23], [4.55, 6.944, 16.766], [3.858, 2.137, 22.506], [7.358, 2.138, 22.508], [5.214, 0.098, 16.373], [5.607, 6.086, 22.881], [1.796, 9.0, 17.449], [2.161, 7.375, 18.669], [5.528, 4.062, 15.464], [9.078, 7.691, 18.642], [8.184, 0.632, 15.512], [0.354, 8.86, 21.124], [9.111, 3.281, 22.93], [3.858, 8.859, 21.121], [3.778, 4.608, 17.23], [0.01, 10.05, 17.465], [3.862, 6.138, 20.922], [9.568, 1.989, 15.678], [7.722, 10.063, 17.308], [7.352, 8.858, 21.123], [9.102, 9.972, 21.407], [7.356, 6.139, 20.922], [9.103, 0.838, 22.88], [2.025, 4.936, 19.206], [0.301, 6.332, 18.64], [5.606, 9.976, 21.41], [7.362, 3.609, 21.114], [2.107, 3.279, 22.924], [0.239, 1.071, 18.867], [2.294, 2.174, 19.238], [5.804, 3.727, 17.463], [0.292, 5.04, 16.991], [0.358, 6.14, 20.921], [5.61, 4.726, 21.399], [5.606, 0.841, 22.887], [0.355, 7.383, 22.51], [9.041, 10.278, 19.378], [3.856, 7.384, 22.51], [5.527, 4.934, 19.194], [9.102, 8.527, 22.935], [7.303, 2.22, 16.957], [2.139, 3.47, 17.809], [1.964, 4.869, 14.77], [3.961, 5.704, 15.15], [0.356, 2.136, 22.504], [2.106, 6.084, 22.877], [3.86, 3.608, 21.112], [2.106, 0.837, 22.877], [0.354, 0.889, 20.921], [8.974, 2.269, 18.861], [7.329, 1.064, 18.762], [7.352, 7.383, 22.511], [9.754, 5.817, 13.761], [3.977, 6.29, 18.662], [2.106, 9.971, 21.405], [5.514, 2.68, 13.959], [7.516, 6.382, 18.81], [2.535, 7.268, 15.119], [5.451, 2.167, 18.73], [1.902, 10.202, 19.213], [9.206, 5.128, 19.271], [3.864, 0.889, 20.923], [2.106, 8.526, 22.933], [3.865, 0.773, 18.817], [3.252, 1.646, 16.948], [7.353, 0.889, 20.924], [0.358, 3.609, 21.11], [5.603, 8.53, 22.939], [2.11, 4.723, 21.399], [9.106, 6.086, 22.879], [5.609, 3.283, 22.925], [1.472, 2.327, 14.42], [5.913, 8.676, 14.528], [7.352, 6.53, 14.179], [2.589, 9.917, 15.615], [5.675, 8.87, 17.426], [2.348, 8.751, 14.42], [7.024, 1.459, 14.284], [5.506, 8.84, 11.902], [3.464, 9.097, 13.206], [9.133, 9.285, 18.136], [0.642, 6.442, 15.166], [7.131, 4.393, 12.869], [4.26, 10.35, 11.382], [0.169, 1.601, 14.64], [7.454, 4.852, 17.505], [8.52, 8.929, 14.582], [2.507, 7.959, 9.869], [9.924, 0.319, 14.068], [9.13, 3.524, 17.048], [3.748, 9.367, 17.929]]}, "structure_after_r2SCAN": {"cell_angstrom": [10.5, 10.5, 28.0], "elements": "O O Si O O O O O O Si Si O Si Si Si O O O Si O O O Si O O O Si Si O O Si O O O Si O Si O O Si O O O O O Si O Si O Si Si O O Si Si Si O O O O O Si O O O O Si Si O O O O Hf O O Hf Hf O O Hf O O O Hf O O O O O O O O O Hf O O O Hf Hf O O Hf O Hf O O Hf O Hf O Hf O O O Hf O Hf Hf O O O O O Hf Hf O Hf Hf Hf Hf O O O O O O Hf O O O O Hf O O O O O O Zr Be O O O Be Zr O Zr Be O O Be O Zr O", "tags": "01111011100000101111101111100001011011100010001001100011011011101101010121122121111122211211222211222111122221212111122222112112111111221122222211111111111111111111", "positions_angstrom": [[4.499, 5.243, 7.885], [1.967, 2.711, 9.591], [6.797, 4.747, 11.11], [9.987, 10.387, 9.595], [1.814, 3.643, 12.026], [5.368, 9.921, 7.715], [5.797, 7.501, 18.652], [1.029, 8.25, 10.014], [8.476, 4.205, 14.97], [0.792, 3.009, 8.536], [7.914, 2.068, 6.261], [8.447, 5.785, 8.394], [2.76, 0.124, 5.521], [0.438, 2.083, 5.751], [7.788, 6.818, 9.455], [2.792, 8.955, 5.107], [4.804, 6.684, 13.335], [7.81, 5.968, 10.847], [8.328, 5.179, 13.753], [0.526, 2.622, 17.239], [0.793, 8.423, 13.84], [0.823, 3.657, 5.366], [5.049, 8.258, 13.155], [6.004, 0.896, 9.726], [9.689, 9.037, 11.841], [8.287, 1.246, 11.019], [2.329, 3.54, 13.564], [3.788, 9.513, 7.908], [1.086, 4.467, 7.817], [6.609, 2.054, 5.256], [2.963, 7.455, 5.938], [3.531, 6.88, 9.822], [4.731, 3.863, 5.631], [7.07, 3.369, 10.272], [4.821, 6.104, 9.321], [4.02, 1.155, 5.102], [1.794, 2.281, 11.153], [3.93, 3.819, 13.466], [8.783, 8.077, 9.597], [8.201, 5.135, 6.938], [9.337, 1.757, 5.508], [6.716, 5.608, 6.369], [0.372, 1.545, 11.428], [8.079, 3.522, 6.965], [2.84, 0.066, 7.14], [6.01, 0.874, 8.131], [6.204, 7.034, 9.061], [5.057, 2.26, 5.789], [9.622, 5.495, 6.167], [9.742, 1.321, 10.298], [6.84, 1.869, 10.784], [3.342, 8.028, 7.415], [1.396, 0.926, 5.061], [5.08, 5.308, 6.356], [3.807, 0.613, 15.462], [7.421, 7.835, 14.822], [7.493, 1.018, 7.452], [4.29, 1.258, 14.08], [7.35, 7.532, 16.396], [1.676, 6.366, 5.955], [5.317, 5.135, 10.577], [10.073, 8.874, 10.246], [9.888, 2.644, 9.33], [4.261, 6.503, 5.558], [3.524, 9.512, 9.562], [0.47, 7.572, 16.514], [0.707, 5.04, 6.305], [9.986, 9.25, 13.401], [0.707, 1.94, 7.333], [2.942, 1.208, 11.493], [5.08, 1.998, 7.402], [5.675, 1.733, 11.882], [9.166, 4.734, 21.042], [5.782, 10.177, 18.887], [4.658, 6.97, 16.448], [3.914, 2.147, 22.148], [7.414, 2.148, 22.15], [5.196, 0.181, 16.207], [5.663, 6.096, 22.523], [1.839, 9.007, 17.126], [2.207, 7.377, 18.335], [5.648, 4.112, 15.212], [9.183, 7.713, 18.356], [8.327, 0.655, 15.262], [0.41, 8.87, 20.766], [9.167, 3.291, 22.572], [3.914, 8.869, 20.764], [3.858, 4.652, 16.911], [0.051, 10.091, 17.099], [3.918, 6.148, 20.564], [9.675, 2.049, 15.406], [7.769, 10.03, 16.968], [7.408, 8.868, 20.765], [9.159, 9.982, 21.05], [7.412, 6.149, 20.564], [9.16, 0.848, 22.522], [2.094, 4.947, 18.865], [0.359, 6.343, 18.309], [5.662, 9.986, 21.053], [7.419, 3.619, 20.756], [2.163, 3.289, 22.566], [0.293, 1.093, 18.53], [2.39, 2.174, 18.907], [5.865, 3.738, 17.194], [0.322, 5.094, 16.629], [0.414, 6.15, 20.563], [5.667, 4.736, 21.041], [5.663, 0.851, 22.529], [0.411, 7.393, 22.153], [9.099, 10.284, 19.024], [3.913, 7.394, 22.152], [5.558, 4.95, 18.873], [9.158, 8.537, 22.577], [7.357, 2.217, 16.639], [2.24, 3.466, 17.494], [2.062, 4.834, 14.558], [4.055, 5.687, 14.9], [0.412, 2.146, 22.146], [2.162, 6.094, 22.519], [3.916, 3.618, 20.754], [2.162, 0.847, 22.52], [0.41, 0.899, 20.563], [9.008, 2.258, 18.535], [7.366, 1.045, 18.425], [7.409, 7.393, 22.154], [9.826, 5.783, 13.491], [4.036, 6.324, 18.354], [2.162, 9.981, 21.048], [5.666, 2.672, 13.784], [7.583, 6.44, 18.456], [2.621, 7.246, 14.856], [5.501, 2.163, 18.421], [1.952, 10.219, 18.846], [9.284, 5.118, 18.894], [3.92, 0.899, 20.565], [2.162, 8.536, 22.575], [3.948, 0.757, 18.45], [3.269, 1.7, 16.593], [7.41, 0.899, 20.566], [0.414, 3.619, 20.752], [5.659, 8.54, 22.582], [2.166, 4.733, 21.041], [9.163, 6.096, 22.521], [5.665, 3.293, 22.567], [1.624, 2.262, 14.214], [6.016, 8.653, 14.492], [7.438, 6.526, 13.933], [2.642, 9.927, 15.317], [5.704, 8.846, 17.062], [2.427, 8.716, 14.161], [7.136, 1.375, 14.0], [5.734, 8.965, 11.864], [3.601, 9.082, 13.024], [9.203, 9.29, 17.799], [0.721, 6.409, 14.893], [7.191, 4.337, 12.68], [4.387, 10.411, 11.36], [0.292, 1.584, 14.448], [7.499, 4.851, 17.235], [8.638, 8.877, 14.378], [2.531, 8.019, 9.825], [10.06, 0.285, 13.895], [9.19, 3.572, 16.812], [3.794, 9.298, 17.625]]}, "run_times": ["melt and quench of 2 cells with the learned potential PET-MAD, 64 runs (164 atoms): 2,131 to 5,766 s each on 4 vCPUs (AMD EPYC, Intel Xeon).", "r²SCAN relaxation, 128 runs (164 atoms): 101 to 643 s each on 16 vCPUs (AMD EPYC, Intel Xeon).", "HSE06 single point, 4 runs (164 atoms): 531 to 794 s each on 16 vCPUs (AMD EPYC, Intel Xeon)."]}